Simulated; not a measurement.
{"property": "XPS core-level shifts at a defect", "host": "Hf₀.₅Zr₀.₅O₂ in hafnia's polar orthorhombic form, with Hf and Zr in alternate (001) planes", "formula": "HfZrO4", "space_group": "Pc", "defect": "Al on a site of Hf next to Ga on a site of Hf", "symbol": "Al_Hf–Ga_Hf(-2)", "charge": -2, "series": ["Core-level shifts of Al in Hf₀.₅Zr₀.₅O₂ in hafnia's polar orthorhombic form, with Hf and Zr in alternate (001) planes", "Core-level shifts of Ga in Hf₀.₅Zr₀.₅O₂ in hafnia's polar orthorhombic form, with Hf and Zr in alternate (001) planes", "Core-level shifts of the host's atoms around a guest on a site of Hf next to Ga on a site of Hf in Hf₀.₅Zr₀.₅O₂ in hafnia's polar orthorhombic form, with Hf and Zr in alternate (001) planes"], "method": "Every value is calculated by DFT, and not measured, in the plane-wave PAW program VASP 6.6.1. The cell has 144 sites, on a lattice from r²SCAN in our DFT code, with one mean-value k-point, a cutoff of 410 eV, a finer grid for the density than usual and the PAW files Al_GW, Ga_d_GW, Hf_sv_GW, O and Zr_sv. The start is the lowest state of this charge in an earlier search of many sites, shapes and spins, in r²SCAN and HSE06. Its relaxation is in the meta-GGA r²SCAN, as a closed shell. That state's bonds, charges and core levels are used to choose at most three atoms, within 5.5 Å of the defect. On that structure, r²SCAN, the screened hybrid HSE06 and the GGA PBEsol give each one's binding energy as the difference of two total energies (ΔSCF), without and with a whole core hole. Its electron leaves the cell, the valence electrons relax, and the atoms and the other core electrons are held. The hole has no spin, and there is no spin–orbit coupling. Such an energy holds a constant of the PAW file, so only its shift is given, from a reference in the same supercell. Our own code aligns each cell with the perfect one by its far atoms' core levels, and takes out the potential of a charged defect's images, as Kumagai and Oba's point charges (Phys. Rev. B 89, 195205) in the crystal's calculated static permittivity. Bader charges are from critic2, with the smooth valence density summed in the whole density's basins, so they can differ from all-electron ones. The warm-ups start from neutral atoms' density, which in a charged cell draws a harmless warning from VASP's mixer (BRMIX).", "definitions": "A positive shift is to a higher binding energy. It's that between two peaks of one sample, with one Fermi level, in the limit of few defects. A defect that moves the Fermi level also moves all the peaks together, which isn't counted. A charged defect's own potential is counted, with no screening by free carriers or by a nearby defect of the other sign. The initial-state part is from the Kohn–Sham core level in the ground state, and the screening part is the rest, which is negative where the electrons screen the hole better than at the reference. The final state is the one that an SCF with a closed shell reached, and there are no satellites, widths or intensities. Few atoms lie beside a dilute defect, so a shift doesn't show that its peak could be seen. A small v is a vacancy.", "lab_check": "This method missed its lab check, whose mark was a mean miss of 25%. On 36 shifts of a host's atom with one or two known bonds changed, r²SCAN's mean miss was 0.63 eV, or 56% of the measured shifts' mean size (59% in HSE06 and 52% in PBEsol). Of the 34 that were measured at 0.3 eV or more, it gave 33 the right sign and 1 almost no shift, but it gave the smaller shift of Si–H in silicon the wrong sign. All are lines of O, C, Si, Ge or As, so no metal's line was checked, and none was measured at a lone defect in a bulk crystal. They are of the same bond at a surface, at an interface or in a film, where its strain, screening and charge differ. Our shift was too large in 13 of the 14 where our defect was charged (mostly O–H), and too small in 15 of the 22 where it was neutral. On 6 shifts between two forms of a guest, mostly in heavily doped or implanted samples, r²SCAN's mean miss was 2.55 eV (89%), with every sign right. Most of that miss is from two shifts in SiO₂ between forms of opposite charge, which it made about 2.5 times too large.", "known_error": "In our tests in r²SCAN, a cell about twice as large moved 35 shifts at 16 charged defects by a mean 0.02 eV (1.5% of their mean size) and at most 0.08, and 12 shifts at 6 neutral ones by a mean 0.04 eV (6%) and at most 0.15, at a deep defect in silicon. A cutoff of 600 eV with harder PAW files for the light elements moved 20 shifts by a mean 0.01 eV (0.7%). Like atoms' core levels in the perfect cells differ by up to 0.04 eV, and mostly by under 0.01, so a shift of under 0.1 eV means little. Searching 61 defects again, with three times the random moves, found a lower state at 7 of their 183 stable charges (4%).", "notes": ["In our tests on a few gas molecules, the frozen core of this PAW file for Al put two Al 2p shifts a mean 0.15 eV (12%) off all-electron ΔSCF's in PySCF."], "lines": [{"line": "Al 2p", "atom": "Al1", "which": "the defect's own Al", "neighbours_in_r²SCAN": "6 O at 1.86 to 2.16 Å", "Bader_charge_in_r²SCAN_e": 2.53, "against": "the line of Al_Hf(-1) in the same crystal", "shift_eV": {"r²SCAN": -0.52, "HSE06": -0.55, "PBEsol": -0.49}, "agreement_between_methods": "The three methods agree on the sign. They span 0.06 eV, or 12% of their mean size.", "parts_in_r²SCAN_eV": {"initial_state": -0.55, "screening": 0.03}, "alignment_and_images_included_in_r²SCAN_eV": -0.2, "reference_sites_in_r²SCAN": [{"neighbours": "6 O at 1.89 to 2.12 Å", "Bader_charge_e": 2.53}]}, {"line": "Ga 2p", "atom": "Ga2", "which": "the defect's own Ga", "neighbours_in_r²SCAN": "6 O at 1.94 to 2.28 Å", "Bader_charge_in_r²SCAN_e": 1.97, "against": "the line of Ga_Hf(-1) in the same crystal", "shift_eV": {"r²SCAN": -0.18, "HSE06": -0.19, "PBEsol": -0.16}, "agreement_between_methods": "The three methods agree on the sign. They span 0.03 eV, or 17% of their mean size.", "parts_in_r²SCAN_eV": {"initial_state": -0.19, "screening": 0.01}, "alignment_and_images_included_in_r²SCAN_eV": -0.2, "reference_sites_in_r²SCAN": [{"neighbours": "6 O at 1.95 to 2.25 Å", "Bader_charge_e": 1.98}]}, {"line": "O 1s", "atom": "O3", "which": "the O whose bonds the defect changes most, or one of several such, which is on or near a site of its own, 1.9 Å from the nearest part of the defect", "neighbours_in_r²SCAN": "1 Al at 1.86 Å and 2 Zr at 2.01 to 2.16 Å", "Bader_charge_in_r²SCAN_e": -1.39, "against": "the line of O on the same kind of site in the perfect crystal", "shift_eV": {"r²SCAN": -1.04, "HSE06": -1.11, "PBEsol": -1.01}, "shift_from_the_mean_line_of_all_its_sites_eV": {"r²SCAN": -0.82, "HSE06": -0.87, "PBEsol": -0.78}, "agreement_between_methods": "The three methods agree on the sign. They span 0.10 eV, or 9% of their mean size.", "parts_in_r²SCAN_eV": {"initial_state": -1.13, "screening": 0.09}, "alignment_and_images_included_in_r²SCAN_eV": -0.41, "reference_sites_in_r²SCAN": [{"share": 0.25, "neighbours": "2 Hf at 2.12 to 2.24 Å and 2 Zr at 2.15 to 2.26 Å", "Bader_charge_e": -1.34, "shift_from_the_mean_eV": 0.21}, {"is_this_atom's": true, "share": 0.25, "neighbours": "2 Hf at 2.13 to 2.25 Å and 2 Zr at 2.13 to 2.26 Å", "Bader_charge_e": -1.35, "shift_from_the_mean_eV": 0.23}, {"share": 0.25, "neighbours": "2 Hf at 2.04 to 2.13 Å and 1 Zr at 2.17 Å", "Bader_charge_e": -1.33, "shift_from_the_mean_eV": -0.22}, {"share": 0.25, "neighbours": "2 Zr at 2.04 to 2.16 Å and 1 Hf at 2.13 Å", "Bader_charge_e": -1.32, "shift_from_the_mean_eV": -0.22}]}], "structure_in_r²SCAN": {"shape": "One Al lies on a 7-fold site of Hf, with 6 O at 1.86 to 2.16 Å. One Ga lies on a 7-fold site of Hf, with 6 O at 1.94 to 2.28 Å. Those two atoms are 3.65 Å apart.", "largest_force_eV_per_Å": 0.02, "triplet_above_the_closed_shell_at_this_structure_and_k_point_eV": 4.56, "nearest_and_most_shifted_atoms": {"columns": "atom, x, y and z (Å from the defect's middle), Bader charge (e), and initial-state shift (eV; Al 2p, Ga 2p, Hf 4f, O 1s and Zr 3d) from its own site in the perfect crystal, or for one of the defect's own atoms from its reference", "rows": ["Al1 -1.279 1.299 -0.007 +2.53 -0.55", "Ga2 1.279 -1.299 0.008 +1.97 -0.19", "O3 -0.817 0.210 -1.443 -1.39 -1.13", "O4 -0.917 2.126 1.663 -1.42 -0.37", "O5 -2.321 2.713 -0.790 -1.43 -0.44", "O6 0.274 -2.717 -0.852 -1.33 -0.19", "O7 1.733 -2.186 1.700 -1.32 -0.21", "O8 0.263 2.253 -0.769 -1.39 -0.53", "O9 -0.096 -0.198 0.995 -1.36 -0.46", "O10 2.072 0.050 -1.286 -1.34 -0.36", "O11 -2.730 0.256 0.961 -1.42 -0.53", "O12 2.928 -2.254 -0.837 -1.31 -0.37", "O13 2.518 0.190 1.216 -1.32 -0.45", "O14 -3.342 -0.069 -1.566 -1.26 -0.94", "O15 -0.912 -2.873 1.703 -1.32 -0.22", "Zr16 0.889 1.125 2.350 +2.67 -0.32", "Zr17 -1.800 -1.123 -2.587 +2.67 -0.61", "Hf18 -4.124 -1.175 -0.116 +2.65 -0.57", "Zr19 -4.442 1.180 -2.659 +2.66 -0.52"]}, "references": {"Al_Hf(-1)": "One Al lies on a 7-fold site of Hf, with 6 O at 1.89 to 2.12 Å.", "Ga_Hf(-1)": "One Ga lies on a 7-fold site of Hf, with 6 O at 1.95 to 2.25 Å."}, "primitive_cell_Å": ["0.0000 5.0511 0.0000", "-0.0077 0.0000 5.0781", "5.2654 0.0000 -0.0080"], "supercell_matrix": [[-2, 1, -1], [1, -2, -1], [-1, -2, 1]], "nearest_image_Å": 12.5}, "run_times": ["r²SCAN relaxation in VASP, with core levels and a triplet's single point, 3 runs (144 atoms): 773 to 1,265 s each on 16 vCPUs (AMD EPYC).", "r²SCAN relaxation of the perfect cell in VASP, with core levels (144 atoms): 273 s on 16 vCPUs (Intel Xeon).", "r²SCAN single point in VASP, and its Bader charges in critic2, 4 runs (144 atoms): 282 to 474 s each on 16 vCPUs (AMD EPYC, Intel Xeon).", "r²SCAN single points without a core hole and with each, in VASP, from a semilocal warm-up, 4 runs (144 atoms): 418 to 751 s each on 16 vCPUs (AMD EPYC).", "HSE06 single point without a core hole, in VASP, from a semilocal warm-up, 4 runs (144 atoms): 1,394 to 1,654 s each on 16 vCPUs (AMD EPYC, Intel Xeon).", "HSE06 single point with a core hole, in VASP, from a semilocal warm-up, 9 runs (144 atoms): 1,129 to 1,958 s each on 16 vCPUs (AMD EPYC, Intel Xeon).", "PBEsol single points without a core hole and with each, in VASP, from a semilocal warm-up, 4 runs (144 atoms): 252 to 469 s each on 16 vCPUs (AMD EPYC, Intel Xeon).", "PBEsol single point without a core hole, in VASP, from a semilocal warm-up (144 atoms): 182 s on 16 vCPUs (AMD EPYC)."]}